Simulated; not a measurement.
{"formula": "Sr3AlAs3", "space_group": "Pnma", "property": "orbital make-up of the electronic states", "method": {"name": "r²SCAN+rVV10, with Löwdin's projections of the states", "program": "our DFT code", "known_error": "In our tests on 61 crystals, our DFT code and VASP agreed within 0.05 eV on a centre and 1 point on a share nine times in ten, but another choice of orbitals often changes a share by 10 to 60% of itself, and typically moves a centre by 0.1 eV, or by 0.3 for an early metal's d and 0.7 for a metal's p."}, "notes": ["Our DFT code projects the states on free atoms' orbitals, made orthogonal by Löwdin's method, and our own script averages over energy, so counts and shares are approximate.", "A shell's centre is the mean energy of the middle 80% of its filled states, over all its element's atoms, and its marks are the means around their 10% and 90% points. Its count includes its share of the bonds, so a formally empty shell has one too.", "Energies are from the valence-band top, and states are counted down to −17 eV. A shell may have gaps between its marks, so its centre is a mean and needn't be a level. Weight in a distant band can pull a mark far out, and the centre too.", "The shares of the highest filled and the lowest empty state are means over any states that are degenerate with them. Those within 0.3 eV can differ, since a flatter band nearby can outweigh that state.", "The rest of the states lies in shells that aren't named, such as most elements' outer s, or in no orbital, as between the atoms. Most metals' empty p shells aren't projected on, so their neighbours' counts and shares take in part of that weight.", "The empty d shell of Sr is projected on for the shares, and not for the counts.", "The d shell of Sr is wide enough to take in part of the neighbours' states, so its weight in the filled states can be too high."], "caution": "The crystal's structure or ground state is in some doubt; see the notes after the results.", "structure": {"cell": {"a": 12.951, "b": 4.364, "c": 13.847}, "sites": [["Sr", "4c", 0.0761, 0.25, 0.105], ["Sr", "4c", 0.2752, 0.25, 0.292], ["Sr", "4c", 0.3612, 0.25, -0.0018], ["Al", "4c", 0.0593, 0.25, 0.7043], ["As", "4c", 0.0379, 0.25, 0.3454], ["As", "4c", 0.0934, 0.25, 0.8817], ["As", "4c", 0.2348, 0.25, 0.6261]], "relaxed_in": "r²SCAN+rVV10", "starting_structure": "a guess, made by putting other elements into another crystal's structure, and relaxing or resizing it with learned potentials"}, "values": {"filled_shells": {"Al 3p": {"electrons_per_atom": 1.9, "centre_eV": null, "lower_mark_eV": null, "upper_mark_eV": -1.7}, "As 4s": {"electrons_per_atom": 1.7, "centre_eV": -9.85, "lower_mark_eV": -10.7, "upper_mark_eV": -7.2}, "As 4p": {"electrons_per_atom": 4.6, "centre_eV": -1.58, "lower_mark_eV": -3.5, "upper_mark_eV": -0.5}}, "shares_within_0.3_eV_of_the_valence_band_top_percent": {"As 4p": 82, "Sr 4d": 14, "Al 3p": 1, "the rest": 3}, "shares_within_0.3_eV_of_the_conduction_band_bottom_percent": {"Sr 4d": 43, "Al 3p": 24, "As 4p": 8, "As 4s": 7, "the rest": 17}, "shares_of_the_highest_filled_state_percent": {"As 4p": 86, "Sr 4d": 11, "Al 3p": 1, "the rest": 2}, "shares_of_the_lowest_empty_state_percent": {"Sr 4d": 49, "Al 3p": 24, "As 4p": 7, "As 4s": 5, "the rest": 15}}, "ground_state": {"method": "r²SCAN+rVV10", "program": "our DFT code", "energy_above_hull_meV_per_atom": 14, "magnetic_order": "none"}, "notes_on_the_results": {"notes": ["Part of Al 3p lies far down, among the s bands, which pull its lower mark down to −10.1 eV, and can pull its centre too, which comes out at −4.40 eV, so neither is given as a value.", "The remaining notes are on the crystal's structure and ground state.", "The crystal lies 14 meV per atom above another structure of this formula, a measured one (COD 1540506) in space group Cmce.", "At its size, the gap in r²SCAN+rVV10 is typically 20 to 40% too narrow, by our tests, and can be under half the real one."]}, "run_times": {"this_property": ["Our DFT code, r²SCAN+rVV10 single point with density of states, 2 runs (28 atoms, 63 k-points, 260-point k-mesh for the density of states): 73 to 99 s each on 16 vCPUs (AMD EPYC).", "Of these, the runs added for the analysis of the shells (methods run: r²SCAN+rVV10) used 26 vCPU-minutes.", "Of these, the runs added for the analysis of the band edges (methods run: r²SCAN+rVV10) used 19 vCPU-minutes.", "A calculation may also rest on runs that weren't added for it."]}}